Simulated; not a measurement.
{"property": "core-level binding energies and their shifts (XPS)", "surface": "amorphous InGaZnO₄ with 6.9 OH per nm²", "species": "SiHCl3 (trichlorosilane), adsorbed whole. Its Si is bonded to 1 O of the surface; its H is bonded to 1 Zn of the surface. It accepts 1 hydrogen bond. Within the slab 3 Zn–O and 1 O–H bonds opened and 1 Ga–O, 1 Zn–O and 1 O–H bonds formed.", "structure_from": "r²SCAN+rVV10 in our DFT code relaxed it, after a search with a learned potential. It's the lowest structure found in which the adsorbate stays whole, but the search also met a lower product of a reaction. In that functional it lies at -1.34 eV from the clean slab and the free adsorbate.", "series": ["Core levels after adsorption of the chlorosilanes on amorphous InGaZnO₄ with 6.9 OH per nm², changing the number of Cl", "Core levels after adsorption of SiHCl3 on hydroxylated amorphous oxides, changing the oxide"], "slab": "The slab was cut from a glass that the learned potential PET-MAD-S 1.6 quenched from the melt, and that r²SCAN+rVV10 relaxed to zero stress. Its lower part is held, and carries three split water molecules. That potential placed the water, and annealed the slab, and r²SCAN+rVV10 then chose among several forms. Here its cell has 55 O, 12 Zn, 12 In, 12 Ga, 15 H, Si and 3 Cl in all, on 1.16 nm², which makes 0.86 of the added species per nm². This is one patch of 1.2 nm² of one glass, whose sites differ from each other and from other patches'. The clean face is metastable, as a rearranged form of a slab of 105 atoms lies about 0.4 eV lower in r²SCAN+rVV10.", "definition": "A binding energy is the energy that takes one electron out of that atom's core shell, with the other electrons relaxed and the nuclei held, as in the main line of an X-ray photoelectron spectrum (XPS). It counts from the clean face's vacuum level, with the substrate's own lines held where they are on the clean face, as spectra are aligned in practice. A measured spectrum counts from the sample's Fermi level, and so lies several eV lower, so it's the distances between the lines here, the substrate's included, that compare with one. A shift is this line less the other, so that a positive one is a higher binding energy. Its initial-state part is the change in the depth of the shell's Kohn–Sham level without a hole, and its final-state part is the rest, which is negative where the hole is better screened. Satellites, multiplets and vibrations are left out.", "method": "Plane-wave PAW DFT in VASP 6.6.1, in r²SCAN, HSE06 and PBEsol, all on that one structure, with a cutoff of 450 eV, real-space projectors, Gaussian smearing of 0.05 eV, the Γ point, and the Coulomb kernel cut off across the vacuum. The PAW files are O, Zn, In_d, Ga_d, H, Si_GW and Cl_GW. Each energy is the difference of two self-consistent total energies, with and without the hole (ΔSCF). The hole is spherical and has no spin, and the rest of the core is frozen. The runs have no spin. The electron leaves the slab. Our own classical correction turns the thin slab, with a hole in every cell, into a thick solid with one hole. It treats the hole as a charge in a layered dielectric (after Komsa and Pasquarello, Phys. Rev. Lett. 110, 095505, 2013), whose permittivity is the slab's own answer to a field in r²SCAN. With a hole the bands' fillings are held, with few or no empty bands, so VASP's warnings of too few bands and of their order are expected. The energy is minimised until a step gains under 3 meV, or for at most 16 steps (twice, if those still gain over 30), in PBEsol from the ground state's orbitals, and then in each other functional from the last one's. That aims at the state which grows out of the ground state, though where the hole pulls an empty level down, electrons can drift into it. Charges are Bader's, from critic2, and count the hole's own. They're only a rough guide to a shift, since a hole makes its atom's basin swell, and the border between two atoms of one element moves easily. So a species' gain of Bader electrons overstates what the hole draws from the slab, most of all where its atom is bonded to the surface. A bond here is a distance within about 0.4 Å of the sum of two covalent radii.", "scale": "The calculation gives only differences, so each functional is made to match one measured line of each element, which no shift depends on: Si 2p3/2 at 107.1 eV in SiH4 gas (our estimate from the 107.3 eV that Ozaki et al., 2016 give for Si 2p, which we take for the doublet's centre); Cl 2p3/2 at 207.39 eV in HCl gas (as given by Beach, 1985); O 1s at 539.9 eV in H2O gas (as given by Ozaki et al., 2016); Zn 2p3/2 at 1021.8 eV from the Fermi level in zinc (as given by the X-Ray Data Booklet), with HSE06 made to match r²SCAN on ZnMe2 gas instead; Ga 2p3/2 at 1116.4 eV from the Fermi level in gallium (as given by the X-Ray Data Booklet), with HSE06 made to match r²SCAN on GaMe3 gas instead; In 3d5/2 at 443.9 eV from the Fermi level in indium (as given by the X-Ray Data Booklet), with HSE06 made to match r²SCAN on InMe3 gas instead. ", "known_errors": "Our lab check was on OH, water and small molecules on oxides, half of them on TiO₂. r²SCAN missed 14 measured shifts between two lines of one element in one sample by 0.30 eV on average, or 11% of their mean size (HSE06 by 0.31 eV and PBEsol by 0.29 eV), and by 1.1 at most, and had the right sign in 14 of the 14 of 0.2 eV or more. It missed 4 distances between lines of unlike elements by 0.34 eV on average, or 0.16% (HSE06 by 0.26 eV and PBEsol by 0.53 eV), and by 0.5 at most. That met our own marks. It had no case like this one, with such a species on this sort of substrate, so these values' errors may be larger. The scale of Zn, Ga and In is set in a metallic crystal, and carries over to other materials less well. On such scales r²SCAN's binding energies of gases were off from measurements by -0.1 to +0.1 eV for Sn, -1.2 to -0.3 eV for Ti, -1.1 to -0.3 eV for Cr, +0.3 to +0.4 eV for Fe and +0.2 to +0.9 eV for Co (at most 0.3%), and no other element was tested. A distance between such a line and another element's has that error too, and shifts between like compounds should be surer. On the molecules by which we chose the PAW files, r²SCAN's shifts differed on average from those of all-electron PySCF, whose whole core relaxes, by 0.18 eV for Si (7%; 6 molecules; 0.11 eV in the final-state part alone), 0.09 eV for Cl (3%; 7 molecules; 0.03 eV in the final-state part alone), 0.03 eV for O (2%; 8 molecules; 0.05 eV in the final-state part alone), 0.14 eV for Zn (6%; 3 molecules; 0.29 eV in the final-state part alone), 0.04 eV for Ga (2%; 4 molecules; 0.29 eV in the final-state part alone) and 0.04 eV for In (2%; 3 molecules; 0.08 eV in the final-state part alone). In tests on a few insulators and semiconductors, a line moved by 0.03 eV on average and 0.16 at most with the holes twice as far apart, at the same coverage (21 holes, in PBEsol); by 0.03 eV on average and 0.10 at most with a thicker slab (9 holes, in PBEsol); by 0.01 eV on average and 0.08 at most with a finer k-mesh (15 holes, in PBEsol); by 0.03 eV on average and 0.13 at most with a cutoff of 600 eV and exact projectors (9 holes, in r²SCAN). Between our thin slabs of one compound, the distance of the substrate's own lines from each other varies by up to about 0.4 eV (0.7 in SrTiO₃). No shift of a surface species from a free molecule was checked against measurements, and such a one also has the error of the face's vacuum level. The lines are for this coverage, and include the field of the species in the other cells. In three PBEsol tests outside metals, a quarter of the coverage moved a line by 0.14 to 0.37 eV, or 14 to 27% of the species' change to the vacuum level. A line also depends on its structure: bonds 0.02 Å shorter moved one molecule's Hf 4f by 0.22 eV.", "not_calculated": "The lines of 2 further sorts of atom in or beside the species.", "substrate": {"about": "Its own lines are of a hole on one atom near the clean slab's middle, which is only 5 Å under its outermost atoms, moved by their initial-state shifts to the mean of that element's atoms there.", "binding_energy_eV": {"In 3d5/2": {"r²SCAN": 448.97, "HSE06": 449.05, "PBEsol": 448.82}, "Ga 2p3/2": {"r²SCAN": 1121.72, "HSE06": 1121.84, "PBEsol": 1121.49}, "Zn 2p3/2": {"r²SCAN": 1025.85, "HSE06": 1025.97, "PBEsol": 1025.75}, "O 1s": {"r²SCAN": 534.55, "HSE06": 534.54, "PBEsol": 534.64}}, "standard_deviation_of_those_atoms'_levels_in_r²SCAN_eV": {"In": 0.35, "Ga": 0.36, "Zn": 0.21, "O": 0.43}, "electronic_permittivity_in_the_slab's_middle_in_r²SCAN": 4.0, "change_of_the_vacuum_level_from_the_clean_face's_in_r²SCAN_eV": 0.62}, "lines": [{"line": "Si 2p3/2", "atom": "Si1", "which_is": "Si in SiHCl3, bonded to H and 3 Cl, and to O of the surface", "atoms_like_it_with_itself": 1, "bond_lengths_ang": {"H": [1.63], "Cl": [2.13, 2.14, 2.15], "surface O": [1.62]}, "height_over_the_clean_face's_outermost_heavy_atom_ang": -0.5, "binding_energy_eV": {"r²SCAN": 107.28, "HSE06": 107.43, "PBEsol": 107.03}, "shifts": [{"from": "free SiHCl3's Si bonded to H and 3 Cl", "eV": {"r²SCAN": -2.26, "HSE06": -2.17, "PBEsol": -2.35}, "initial-state_part_in_r²SCAN_eV": -0.69, "final-state_part_in_r²SCAN_eV": -1.57}], "in_r²SCAN": {"bader_charge_without_and_with_the_hole_e": [2.92, 2.32], "species'_gain_of_bader_electrons_with_the_hole": 0.38, "correction_for_the_hole's_images_already_included_eV": 2.78}}, {"line": "Cl 2p3/2", "atom": "Cl2", "which_is": "Cl in SiHCl3, bonded to Si", "atoms_like_it_with_itself": 1, "bond_lengths_ang": {"Si": [2.15]}, "height_over_the_clean_face's_outermost_heavy_atom_ang": 1.3, "binding_energy_eV": {"r²SCAN": 203.51, "HSE06": 203.52, "PBEsol": 203.48}, "shifts": [{"from": "free SiHCl3's Cl bonded to Si", "eV": {"r²SCAN": -3.09, "HSE06": -3.07, "PBEsol": -3.11}, "initial-state_part_in_r²SCAN_eV": -1.77, "final-state_part_in_r²SCAN_eV": -1.32}], "in_r²SCAN": {"bader_charge_without_and_with_the_hole_e": [-0.76, 0.01], "species'_gain_of_bader_electrons_with_the_hole": 0.17, "correction_for_the_hole's_images_already_included_eV": 2.97}}, {"line": "Cl 2p3/2", "atom": "Cl3", "which_is": "Cl in SiHCl3, bonded to Si", "atoms_like_it_with_itself": 2, "bond_lengths_ang": {"Si": [2.14]}, "height_over_the_clean_face's_outermost_heavy_atom_ang": -1.0, "binding_energy_eV": {"r²SCAN": 203.97, "HSE06": 203.99, "PBEsol": 203.88}, "shifts": [{"from": "free SiHCl3's Cl bonded to Si", "eV": {"r²SCAN": -2.63, "HSE06": -2.61, "PBEsol": -2.71}, "initial-state_part_in_r²SCAN_eV": -0.99, "final-state_part_in_r²SCAN_eV": -1.64}], "in_r²SCAN": {"bader_charge_without_and_with_the_hole_e": [-0.75, -0.03], "species'_gain_of_bader_electrons_with_the_hole": 0.18, "range_of_the_like_atoms'_initial-state_shifts_from_this_one_eV": [0.0, 0.11], "correction_for_the_hole's_images_already_included_eV": 2.74}}, {"line": "O 1s", "atom": "O4", "which_is": "surface O bonded to 2 Zn, and to Si of the species", "atoms_like_it_with_itself": 1, "bond_lengths_ang": {"Zn": [1.92, 1.96], "species Si": [1.62]}, "height_over_the_clean_face's_outermost_heavy_atom_ang": -1.1, "binding_energy_eV": {"r²SCAN": 535.66, "HSE06": 535.63, "PBEsol": 535.74}, "shifts": [{"from": "the substrate's own line", "eV": {"r²SCAN": 1.11, "HSE06": 1.1, "PBEsol": 1.09}, "initial-state_part_in_r²SCAN_eV": 0.33, "final-state_part_in_r²SCAN_eV": 0.78}], "in_r²SCAN": {"bader_charge_without_and_with_the_hole_e": [-1.46, -0.88], "correction_for_the_hole's_images_already_included_eV": 2.71}}, {"line": "Zn 2p3/2", "atom": "Zn5", "which_is": "surface Zn bonded to H and 3 O", "atoms_like_it_with_itself": 1, "bond_lengths_ang": {"H": [1.72], "O": [1.88, 1.94, 2.06]}, "height_over_the_clean_face's_outermost_heavy_atom_ang": -3.4, "binding_energy_eV": {"r²SCAN": 1026.09, "HSE06": 1026.21, "PBEsol": 1025.98}, "shifts": [{"from": "the substrate's own line", "eV": {"r²SCAN": 0.24, "HSE06": 0.24, "PBEsol": 0.23}, "initial-state_part_in_r²SCAN_eV": 0.39, "final-state_part_in_r²SCAN_eV": -0.15}], "in_r²SCAN": {"bader_charge_without_and_with_the_hole_e": [1.24, 1.8], "correction_for_the_hole's_images_already_included_eV": 2.54}}, {"line": "Ga 2p3/2", "atom": "Ga6", "which_is": "surface Ga bonded to 5 O", "atoms_like_it_with_itself": 1, "bond_lengths_ang": {"O": [1.85, 1.89, 1.99, 1.99, 1.99]}, "height_over_the_clean_face's_outermost_heavy_atom_ang": -4.4, "binding_energy_eV": {"r²SCAN": 1121.83, "HSE06": 1121.98, "PBEsol": 1121.61}, "shifts": [{"from": "the substrate's own line", "eV": {"r²SCAN": 0.11, "HSE06": 0.14, "PBEsol": 0.12}, "initial-state_part_in_r²SCAN_eV": -0.03, "final-state_part_in_r²SCAN_eV": 0.14}], "in_r²SCAN": {"bader_charge_without_and_with_the_hole_e": [1.92, 2.31], "correction_for_the_hole's_images_already_included_eV": 2.47}}, {"line": "O 1s", "atom": "O7", "which_is": "surface O bonded to 2 H and In", "atoms_like_it_with_itself": 1, "bond_lengths_ang": {"H": [0.97, 1.0], "In": [2.23]}, "hydrogen_bonds": ["donated to O, 1.71 Å from the H"], "height_over_the_clean_face's_outermost_heavy_atom_ang": 0.2, "binding_energy_eV": {"r²SCAN": 538.6, "HSE06": 538.66, "PBEsol": 538.41}, "shifts": [{"from": "the substrate's own line", "eV": {"r²SCAN": 4.06, "HSE06": 4.12, "PBEsol": 3.76}, "initial-state_part_in_r²SCAN_eV": 2.1, "final-state_part_in_r²SCAN_eV": 1.96}], "in_r²SCAN": {"bader_charge_without_and_with_the_hole_e": [-1.32, -0.83], "correction_for_the_hole's_images_already_included_eV": 2.82}}], "agreement_of_the_functionals": {"shifts_whose_sign_they_agree_on": 7, "shifts_whose_sign_they_disagree_on": 0, "their_mean_span": "0.10 eV, or 5% of the shifts' mean size"}, "clean_face's_top_atoms'_binding_energies_in_r²SCAN_eV": ["O bonded to H, Ga and In, 2.7 Å deep: 535.99", "O bonded to H, Ga and In, 0.3 Å deep: 537.20", "Ga bonded to 4 O, 2.0 Å deep: 1121.90", "Ga bonded to 4 O, 2.5 Å deep: 1122.23", "Zn bonded to 4 O, 1.8 Å deep: 1026.25", "O bonded to H and Ga, 0.0 Å deep: 536.09", "O bonded to H and Ga, 0.4 Å deep: 536.46", "O bonded to H and 2 Zn, 1.8 Å deep: 536.45", "O bonded to H, In and Zn, 0.5 Å deep: 535.83", "Ga bonded to 5 O, 1.8 Å deep: 1122.26"], "structure": {"about": "In Å, with z along the outward normal. The atoms with lines are numbered, and the rest of the species and the slab's nearest atoms follow.", "cell_ang": [[10.829, 0.0, 0.0], [0.318, 10.751, 0.0], [0.0, 0.0, 23.0]], "atoms": ["Si1 0.00 0.00 0.00", "Cl2 -0.97 -0.88 1.71", "Cl3 0.87 -1.87 -0.58", "O4 -1.35 0.64 -0.62", "Zn5 0.92 0.15 -2.93", "Ga6 3.95 -0.98 -3.92", "O7 -1.76 3.55 0.68", "H 0.84 0.59 -1.27", "Cl 1.09 1.43 1.14", "H -0.99 2.98 0.88", "H -2.54 2.93 0.62", "O 3.91 -2.84 -3.92", "O 2.79 0.22 -3.05", "Zn -1.51 1.68 -2.23", "O 0.12 -1.15 -4.14", "Zn -3.21 0.07 -0.45", "O 3.07 -0.76 -5.69", "O 5.58 -0.22 -4.79", "O 4.99 -0.77 -2.23", "O -0.25 1.63 -3.73", "In -1.42 5.02 -0.97", "H 3.29 0.73 0.63", "H 0.81 6.31 -0.25", "O -3.42 1.08 -2.26", "O -3.82 1.81 0.35", "H 3.36 -2.09 0.51", "Ga 3.94 0.68 -1.67", "Zn -0.80 0.46 -5.11", "In 4.46 0.83 -6.29", "Ga 5.44 -3.57 -4.63", "O -1.36 3.57 -2.39", "O -2.02 -1.79 -2.49", "Zn 1.16 -1.37 -5.70"]}, "run_times": ["the ground state of a slab in VASP, in PBEsol and then r²SCAN and then HSE06, with its answer to a field (110 atoms): 2,425 s on 16 vCPUs (AMD EPYC).", "a core hole of a slab in VASP, in PBEsol and then r²SCAN and then HSE06, 7 runs (110 atoms): 595 to 1,257 s each on 16 vCPUs (AMD EPYC, Intel Xeon)."]}